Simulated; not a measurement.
{"formula": "La2ScPd4Si3", "space_group": "P-4m2", "property": "optical response and colour of a metal", "method": {"name": "r²SCAN", "program": "dft", "known_error": "In our tests on 21 metals, its reflectance near 633 nm missed the measured one by 4 percentage points in the median, but by 19 to 28 in copper, TiN and AuAl₂, and in an earlier test by 38 in VN."}, "notes": ["The spectrum is that of independent particles, without local fields or spin–orbit coupling. The free electrons' damping isn't calculated, but taken as 0.1 eV. The transitions between bands are smeared by 0.1 eV, and their lifetimes, which would smooth peaks and dips, are left out.", "A reflectance is a flat surface's at normal incidence, and the colour is that of its mirror reflection in daylight. They and ε are means over polarisations. The film is free-standing and has that mean ε, and the sunlight is AM1.5G. The sphere is far smaller than the wavelength, and a value for a range is a mean over photon energy. The dip is the lowest clear local minimum from 390 to 750 nm, and its place is only rough.", "r²SCAN misplaces the f levels of La, so the transitions from or to them are unreliable.", "The lowest plasmon is taken as the first energy at which ε₁ rises through zero with an ε₂ under 2, or under 5 if that zero is sharp. The strongest peak of energy loss can lie far higher. Over 8 eV ε₁ often grazes zero, so the plasmon can be many eV wide, and another zero could have counted. Its energy hasn't been tested against measurement."], "structure": {"cell": {"a": 4.294, "c": 10.462}, "sites": [["La", "2g", 0, 0.5, 0.2634], ["Sc", "1a", 0, 0, 0], ["Pd", "1c", 0.5, 0.5, 0.5], ["Pd", "1d", 0, 0, 0.5], ["Pd", "2g", 0, 0.5, 0.8551], ["Si", "1b", 0.5, 0.5, 0], ["Si", "2g", 0, 0.5, 0.6213]], "relaxed_in": "r²SCAN", "starting_structure": "a calculated one from the Alexandria database"}, "values": {"unscreened_plasma_energy_of_free_electrons_eV": 3.4, "least_unscreened_plasma_energy_over_polarisations_eV": 2.46, "polarisation_of_plasmon_and_onset": "across c", "lowest_plasmon_eV": 13.86, "interband_onset_eV": null, "reflectance_percent": {"450 nm": 43, "550 nm": 44, "633 nm": 47, "650 nm": 47}, "permittivity_at_633_nm": {"ε1": -0.43, "ε2": 12}, "dip_in_reflectance": {"wavelength_nm": 400, "reflectance_percent": 34}, "interband_ε2": {"0.5 eV": 54, "0.75 eV": 49, "1 eV": 25, "1.25 eV": 21, "1.5 eV": 21, "2 eV": 12, "3 eV": 8.3, "5 eV": 8.4}, "plasmonic_quality_−ε1/ε2_at_633_nm": 0.04, "colour_CIELAB": {"L*": 73, "a*": -1, "b*": 4, "C*": 4}, "sunlight_absorbed_by_an_opaque_piece_percent": 46, "daylight_through_a_10_nm_film_percent": 34, "width_of_hyperbolic_range_eV": 0.0, "absorption_of_a_small_sphere_in_water_um2_per_um3": {"400 to 700 nm": 20, "700 to 1350 nm": 7.9}, "mean_interband_ε2_from_800_to_2500_nm": 33}, "ground_state": {"method": "r²SCAN", "program": "dft", "energy_above_hull_meV_per_atom": 41, "magnetic_order": "none"}, "notes_on_the_results": {"notes": ["The free electrons' plasma energy is 3.40 eV (3.8 across c and 2.5 along c). The plasmon is given for light polarised across c, where the crystal conducts best. That polarisation's ε₁ first rises through zero at 1.72 eV, but with an ε₂ of 10 that is too damped to count as a plasmon. The lowest zero that is sharp, or has little loss, is the plasmon at 13.86 eV.", "Up to 8 eV, the mean ε₂ of the transitions between bands has a local peak of 11 at 3.8 eV. For light polarised across c, the ε₂ of the transitions between bands is already over 1 at 0.3 eV, the lowest energy that is looked at, so no onset is given. A clear window, in which it stays under 1 just above the plasmon, is looked for only where the plasmon lies under 5 eV.", "At 633 nm, by axis, ε is 4.2 + 11i across c and −9.7 + 14i along c. Depending on the polarisation, it reflects 38% across c and 65% along c, a contrast of 27 points.", "Between 0.5 and 5 eV, a small sphere of it in water absorbs with its most prominent peak at 2.84 eV, where its cross-section for each volume is 30 μm² per μm³ and ε is 0.28 + 7.8i. By 5 eV that cross-section has risen further, to 58. The sphere's plasmon needs ε₁ near −3.5 and a small ε₂.", "From 1.72 eV to 2.76 eV, ε₁ is negative for one polarisation and positive for another, and that is the widest of several such stretches. But to count as hyperbolic it has to be larger in size than ε₂ in both, and no such range is 0.05 eV wide. Within that stretch it comes nearest at 2.00 eV, where ε is 4.7 + 11i across c and −8.7 + 13i along c."]}, "run_times": {"this_property": ["r²SCAN single point with independent-particle optics (10 atoms, 294 k-points, 147-point k-mesh for the optics, 166 bands, k·p interpolation between the k-points): 88 s on 4 vCPUs (AMD EPYC)."]}}